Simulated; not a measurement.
{"formula": "TiO2", "space_group": "I4_1/amd", "property": "relaxed structure and ground state", "method": {"name": "AM05", "program": "VASP 6.6.1", "in_general": "The crystal is relaxed with density functional theory in VASP, a plane-wave PAW code, using AM05, a GGA functional, with spin. DFT starts from a learned potential's guess (PET-MAD or PET-OMat) where that lies near the starting structure, and from the starting structure too where the guess goes far. A few collinear magnetic orders are tried wherever a moment survives, and the relaxation keeps the starting symmetry unless such an order lowers it. All this is at 0 K, for perfectly ordered crystals, without zero-point energy, spin–orbit coupling, a Hubbard U or long-range dispersion forces. VASP gives the energies, forces and stresses, and our own optimiser moves the atoms and the cell, with the stress corrected for the finite cutoff."}, "values": {"volume_Å3_per_atom": 11.35, "density_g_per_cm3": 3.9, "band_gap_eV": 2.12, "least_direct_gap_eV": 2.44, "magnetic_order": "none"}, "structure": {"origin_choice": 2, "cell": {"a": 3.769, "c": 9.586}, "sites": [["Ti", "4a", 0, 0.75, 0.125], ["O", "8e", 0, 0.25, 0.0819]], "relaxed_in": "AM05", "starting_structure": "a measured one from the Crystallography Open Database", "before_relaxation": {"space_group": "I4_1/amd", "origin_choice": 2, "cell": {"a": 3.785, "c": 9.52}, "sites": [["Ti", "4a", 0, 0.75, 0.125], ["O", "8e", 0, 0.25, 0.0852]]}}, "measured": ["Measured at 298 K: a = 3.785 Å and c = 9.520 Å (Rezaee et al., CrystEngComm, 2011; COD 7206075). The relaxed volume is 0.2% smaller. In the measured cell, the relaxed fractional coordinates put every atom within 0.04 Å of its measured place."], "notes_on_the_results": {"notes": ["Relaxed TiO₂: space group I4_1/amd, 6 atoms in the primitive cell, 11.35 Å³ per atom, 3.90 g/cm³", "Neighbours: Ti has 6 O (4 at 1.93 and 2 at 1.98 Å). O has 3 Ti (2 at 1.93 and 1 at 1.98 Å). The shortest Ti–Ti distance is 3.05 Å.", "Elemental O couldn't be calculated in AM05, so there is no formation energy.", "Magnetism: no moments survive from a start with parallel spins.", "Band gap (AM05): 2.12 eV, indirect, from a point near k = (0.43, 0.43, 0) to Γ. The least direct gap is 2.44 eV, at a point near k = (0, 0, 0.56). Here k is in the reciprocal axes of the conventional cell."]}, "run_times": {"this_calculation": ["VASP, AM05 single point, 2 runs (6 atoms): 25 s (288 k-points) and 28 s (75 k-points, spin-polarised, light settings) on 16 vCPUs (AMD EPYC).", "The learned potential PET-OMat, finite-difference Hessian to precondition DFT's relaxation, 2 runs (6 atoms): 7 to 10 s each on 4 vCPUs (Intel Xeon).", "VASP, AM05 relaxation, 2 runs (6 atoms, 3 steps): 26 s (75 k-points) and 58 s (288 k-points) on 16 vCPUs.", "VASP, AM05 single point with band energies (6 atoms, 147 k-points, bands at 115 k-points): 36 s on 16 vCPUs (AMD EPYC).", "Together these used 47 vCPU-minutes."]}}